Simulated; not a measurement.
{"formula": "Ti2VTe6", "space_group": "C2/m", "property": "magnetic moments under pressure", "method": {"name": "r²SCAN+rVV10, from cells of slightly less and more volume with the shape and atoms relaxed, at 0 K", "program": "dft", "known_error": "In our tests of r²SCAN on three strongly magnetic metals, the net moment's fall with pressure was within 12% of the measured one in two of them, but three times too small in YFe₂, and in 29 crystals whose d ln m/d ln V was 1 or more, another meta-GGA found no magnetic order in half, and typically differed by a factor of two in the rest."}, "notes": ["Its molecules, chains or layers are only weakly bound to one another, so the modulus, and any slope per GPa, is rough.", "The values leave out spin–orbit coupling.", "The remaining notes are on the crystal's structure and ground state.", "r²SCAN+rVV10 can give a metal moments that are too large, or that the real one lacks, and can choose the wrong order."], "structure": {"cell": {"a": 14.69, "b": 3.738, "c": 9.301, "beta": 109}, "sites": [["Ti", "4i", 0.3369, 0, 0.6724], ["V", "2a", 0, 0, 0], ["Te", "4i", 0.023, 0, 0.307], ["Te", "4i", 0.3066, 0, 0.36], ["Te", "4i", 0.3594, 0, 0.9759]], "relaxed_in": "r²SCAN+rVV10", "starting_structure": "a calculated one from the Alexandria database"}, "values": {"log_moment_slope_with_log_volume": 0.29, "hydrostatic_bulk_modulus_GPa": 31.2}, "ground_state": {"method": "r²SCAN+rVV10", "program": "dft", "energy_above_hull_meV_per_atom": 28, "magnetic_order": "antiferromagnetic"}, "notes_on_the_results": {"notes": ["With 2% less and more volume (steps of 0.02 in ln V), and the shape and atoms relaxed, in the same magnetic order, the pressure changes by +0.68 and −0.57 GPa, which is a bulk modulus of 31.2 GPa. Each 1% of volume changes a by 0.54%, b by 0.18% and c by 0.42%, and the angles too.", "The integral of the spin density's size, which is 0.31 μB per atom, changes by −0.66% when squeezed and by +0.51% when stretched, so d ln m/d ln V is 0.29."]}, "run_times": {"this_property": ["r²SCAN+rVV10 relaxation in a fixed cell, 9 runs (18 atoms, 225 k-points, spin-polarised): from 46 s (1 step) to 1.8 min (3 steps) on 16 vCPUs, summing to 12 min."]}}